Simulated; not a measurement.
{"formula": "NiAu2Zn", "space_group": "P4mm", "property": "Mössbauer parameters", "of": {"nucleus": "197Au"}, "method": {"name": "r²SCAN", "program": "dft", "known_error": "Those of linear gold(I) were 11 to 38% too small, and those of square-planar gold(III) up to 1.9 mm/s off, most of all where the measured one is near zero."}, "notes": ["Spin–orbit coupling is left out, which can move the gradients at and beside Au. In our tests it moved some heavy elements' by next to nothing, and Bi's in Bi₂Se₃ by over half."], "caution": "Some of these results are doubtful; see the notes after them.", "values": {"sites": {"Au1": {"isomer_shift_mm_per_s": null, "quadrupole_splitting_mm_per_s": 0.02, "Vzz_1e21_V_per_m2": 0.154, "asymmetry": 0, "Vzz_axis": "along c"}, "Au2": {"isomer_shift_mm_per_s": null, "quadrupole_splitting_mm_per_s": 0.03}}}, "structure": {"cell": {"a": 2.907, "c": 6.929}, "sites": [["Ni", "1a", 0, 0, 0], ["Au", "1a", 0, 0, 0.4504], ["Au", "1b", 0.5, 0.5, 0.7563], ["Zn", "1b", 0.5, 0.5, 0.194]], "relaxed_in": "r²SCAN", "starting_structure": "a calculated one from the Alexandria database"}, "ground_state": {"method": "r²SCAN", "program": "dft", "energy_above_hull_meV_per_atom": 50, "magnetic_order": "none"}, "notes_on_the_results": {"notes": ["The parameters are for atoms at rest. Velocities are for the γ ray of 77.3 keV. The splitting has the sign of eQVzz, for the ground level's tabulated quadrupole moment Q of +547 mb (Stone, IAEA, INDC(NDS)-0833, 2021). A site's number counts its element's sites in the structure's order.", "At Au1 the isomer shift comes out as +0.55 mm/s.", "At Au2 the isomer shift comes out as +0.58 mm/s.", "At Au2, a coarser mesh of k-points changes the quadrupole splitting by 0.01 mm/s.", "So its gradient, in 10²¹ V/m², isn't given as a value: Vzz = +0.31 along c and η = 0.", "By Löwdin's projections in the DFT code, Au1's d orbitals hold 9.78 electrons, and dxy + dx²−y² − (dxz + dyz)/2 − dz² is 0.00, with z along the axis of Vzz; Au2's d orbitals hold 9.76 electrons, and dxy + dx²−y² − (dxz + dyz)/2 − dz² is +0.01, with z along the axis of Vzz. These counts move charge from anions to cations, so they compare only between sites with like neighbours, and to about 0.03 electron. A positive imbalance makes Vzz more positive, but uneven p orbitals, which aren't counted, often outweigh it.", "The isomer shift is against a source in Pt, from the density at the nucleus by a straight line that is fitted to the measured shifts of 12 sites. It misses those by nearly a fifth of their range, so the shift isn't given as a value.", "The remaining notes are on the crystal's structure and ground state.", "Another structure of this formula, one built by analogy in space group P4/mmm, lies 29 meV per atom below the crystal."]}, "run_times": {"this_property": ["r²SCAN single point with electric field gradients (4 atoms, 17,248 k-points): 94 s on 4 vCPUs (Intel Xeon).", "r²SCAN single point with electric field gradients on a coarser k-mesh as a check (4 atoms, 6,400 k-points): 21 s on 4 vCPUs (Intel Xeon).", "r²SCAN single point (4 atoms, 3,584 k-points): 67 s on 4 vCPUs (Intel Xeon).", "Together these used 12 vCPU-minutes."]}}